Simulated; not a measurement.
{"material": "amorphous Ga₀.₇Al₀.₃O₁.₅ on Ge", "family": "amorphous insulators on silicon, germanium and other cubic channels", "design": {"channel": "Ge", "host": "Ga", "guest": "Al", "share": 0.3, "nitrogen": 0}, "what": "one periodic stack of amorphous Ga₀.₇Al₀.₃O₁.₅ and Ge(001), with two interfaces", "formula": "Al18Ga42Ge88O106", "method": "A stack is periodic, with two abrupt interfaces on Ge(001), and has no native oxide, interlayer, hydrogen or fixed charge. The insulator has just enough extra anions to take the electrons of the faces' cut bonds. The insulator was melted and quenched between the faces by the learned potential PET-MAD, with every mass set to 25 u, under restraints that keep the channel whole, its back bonds free of anions, the anions apart and the film unpolarised. Then r²SCAN relaxed it for up to about eight steps at one k-point, with the channel's inner planes held, and lined up the two sides by the potentials at their atoms. The insulator's edges are medians over 6 cells of the glass alone, which PET-MAD quenched and r²SCAN relaxed. They are from PBE0 with 1/ε∞ of exact exchange, in one snapshot of PET-MAD's zero-point and 300 K vibrations. The channel's edges are HSE06's at r²SCAN's lattice, with the valence edge raised as spin–orbit coupling raises r²SCAN's. The code is our DFT code, but for the channel's lattice and spin–orbit shift and the glass's ε∞, which are VASP's.", "check_against_measurements": {"summary": "This method failed its check, against internal photoemission from one group on 12 channels and photoemission from seven groups on silicon. Between channels, a change in the insulator's conduction edge over the channel's valence edge was 0.68 eV off (root mean square), where 0.5 was allowed and predicting no change gives 0.70. A change of insulator was 0.69 eV off for electrons, against 0.64, and 0.87 for holes, against 0.92. Without silica, both were about twice as far off as predicting no change. Against internal photoemission, the conduction edges of insulators other than silica lay 0.5 eV too low on silicon, on average, and 0.5 eV too high on germanium. Barriers for holes were 0.7 eV too high on average, and Al₂O₃'s and HfO₂'s on silicon 0.9 to 2.3 eV too high. Nine of the alloy channels weren't compared, SiGe among them. The channel's gap, which the barrier for electrons subtracts, is unchecked, as are the density, the permittivity and the bonds.", "properties": {}}, "caveats": ["The potential feels no long-range field, and it sets where the ions near the interface end up, and so the interface's dipole. Melting eight pairs again in r²SCAN moved their mean barriers by up to 0.7 eV, and the standard errors leave that out.", "A stack has a gap if r²SCAN gives it over 0.3 eV at its one k-point. The others are averaged in, and the mean is unsound if they are the majority.", "By our own rule, a cell is partly crystallised if its cations' strongest Bragg peak is over half a perfect crystal's. Glassy ones have 0.15 to 0.4 of it, and some lie between.", "The hybrid's gaps of these glasses can miss those of real films by about 2 eV either way. Silica's is 9.9 eV against a measured 8.9 (Afanas'ev and Stesmans, 2000)."], "this_stack": {"electron_barrier_ev": 1.127, "hole_barrier_ev": 3.633, "r2scan_gap_at_one_k_point_ev": 0.559}, "mean_of_all_stacks": {"electron_barrier_ev": 0.744, "hole_barrier_ev": 4.016, "percent_with_a_gap": 100.0}, "partly_crystallised": false, "strongest_bragg_peak_of_the_cations": 0.175, "mean_atom_of_the_channel_faces": {"bonds_to_insulator_anions": 1.938, "bonds_to_insulator_cations": 0.0, "bonds_along_the_face": 0.0, "share_with_under_four_bonds": 0.062}, "largest_force_left_ev_angstrom": 0.075, "quench_ps": 13.8, "structure_from_learned_potential": {"lattice_angstrom": [[11.361, 0.0, 0.0], [0.0, 11.361, 0.0], [0.0, 0.0, 33.592]], "sites_fractional": [["Ge", 0.0424, 0.0057, 0.42], ["Ge", 0.2311, 0.2373, 0.425], ["Ge", 0.9831, 0.4828, 0.438], ["Ge", 0.2687, 0.7579, 0.415], ["Ge", 0.4648, 0.9767, 0.4176], ["Ge", 0.7811, 0.2461, 0.4287], ["Ge", 0.549, 0.5176, 0.4267], ["Ge", 0.7454, 0.7403, 0.4219], ["Ge", 0.1167, 0.3819, 0.385], ["Ge", 0.3698, 0.1316, 0.3791], ["Ge", 0.1358, 0.8717, 0.3731], ["Ge", 0.3901, 0.6111, 0.3822], ["Ge", 0.642, 0.366, 0.3837], ["Ge", 0.8865, 0.1161, 0.3822], ["Ge", 0.6229, 0.8723, 0.3808], ["Ge", 0.8835, 0.6165, 0.3833], ["Ge", 0.0024, 0.2509, 0.3398], ["Ge", 0.2542, 0.0059, 0.3353], ["Ge", 0.9968, 0.7465, 0.3386], ["Ge", 0.25, 0.4961, 0.341], ["Ge", 0.5042, 0.2538, 0.3402], ["Ge", 0.7503, 0.9999, 0.3403], ["Ge", 0.5003, 0.7473, 0.3385], ["Ge", 0.7536, 0.4998, 0.3395], ["Ge", 0.125, 0.125, 0.2959], ["Ge", 0.375, 0.375, 0.2959], ["Ge", 0.125, 0.625, 0.2959], ["Ge", 0.375, 0.875, 0.2959], ["Ge", 0.625, 0.125, 0.2959], ["Ge", 0.875, 0.375, 0.2959], ["Ge", 0.625, 0.625, 0.2959], ["Ge", 0.875, 0.875, 0.2959], ["Ge", 0.0, 0.0, 0.2536], ["Ge", 0.25, 0.25, 0.2536], ["Ge", 0.0, 0.5, 0.2536], ["Ge", 0.25, 0.75, 0.2536], ["Ge", 0.5, 0.0, 0.2536], ["Ge", 0.75, 0.25, 0.2536], ["Ge", 0.5, 0.5, 0.2536], ["Ge", 0.75, 0.75, 0.2536], ["Ge", 0.125, 0.375, 0.2114], ["Ge", 0.375, 0.125, 0.2114], ["Ge", 0.125, 0.875, 0.2114], ["Ge", 0.375, 0.625, 0.2114], ["Ge", 0.625, 0.375, 0.2114], ["Ge", 0.875, 0.125, 0.2114], ["Ge", 0.625, 0.875, 0.2114], ["Ge", 0.875, 0.625, 0.2114], ["Ge", 0.0, 0.25, 0.1691], ["Ge", 0.25, 0.0, 0.1691], ["Ge", 0.0, 0.75, 0.1691], ["Ge", 0.25, 0.5, 0.1691], ["Ge", 0.5, 0.25, 0.1691], ["Ge", 0.75, 0.0, 0.1691], ["Ge", 0.5, 0.75, 0.1691], ["Ge", 0.75, 0.5, 0.1691], ["Ge", 0.125, 0.125, 0.1268], ["Ge", 0.375, 0.375, 0.1268], ["Ge", 0.125, 0.625, 0.1268], ["Ge", 0.375, 0.875, 0.1268], ["Ge", 0.625, 0.125, 0.1268], ["Ge", 0.875, 0.375, 0.1268], ["Ge", 0.625, 0.625, 0.1268], ["Ge", 0.875, 0.875, 0.1268], ["Ge", 0.0076, 0.0013, 0.0813], ["Ge", 0.2527, 0.2443, 0.0831], ["Ge", 0.0022, 0.5012, 0.0833], ["Ge", 0.2444, 0.7519, 0.0833], ["Ge", 0.4999, 0.0065, 0.0836], ["Ge", 0.7568, 0.2399, 0.0841], ["Ge", 0.498, 0.5019, 0.0839], ["Ge", 0.7518, 0.7489, 0.0851], ["Ge", 0.128, 0.3711, 0.0426], ["Ge", 0.377, 0.1247, 0.0371], ["Ge", 0.1334, 0.8789, 0.0362], ["Ge", 0.3709, 0.6302, 0.0419], ["Ge", 0.6213, 0.3615, 0.0462], ["Ge", 0.8865, 0.1265, 0.0371], ["Ge", 0.6345, 0.8837, 0.0462], ["Ge", 0.8785, 0.6312, 0.0414], ["Ge", 0.9942, 0.2758, 0.9939], ["Ge", 0.2946, 0.9724, 0.9916], ["Ge", 0.9762, 0.7778, 0.9965], ["Ge", 0.2669, 0.4802, 0.0016], ["Ge", 0.4833, 0.2762, 0.9952], ["Ge", 0.7671, 0.9855, 0.9992], ["Ge", 0.4986, 0.7698, 0.0072], ["Ge", 0.7618, 0.4755, 0.0092], ["O", 0.8721, 0.3674, 0.4418], ["Ga", 0.2126, 0.707, 0.6434], ["O", 0.166, 0.0613, 0.6899], ["O", 0.553, 0.5023, 0.9024], ["Ga", 0.9993, 0.9138, 0.8921], ["O", 0.9156, 0.7102, 0.704], ["Al", 0.4999, 0.5431, 0.6031], ["O", 0.8566, 0.8685, 0.98], ["O", 0.7162, 0.3139, 0.5275], ["Ga", 0.1777, 0.6775, 0.9305], ["O", 0.5099, 0.454, 0.4721], ["O", 0.9302, 0.0294, 0.9213], ["Ga", 0.8541, 0.004, 0.759], ["Ga", 0.5752, 0.3915, 0.5155], ["O", 0.1574, 0.4425, 0.7402], ["O", 0.4536, 0.1132, 0.6089], ["O", 0.3825, 0.3908, 0.9819], ["O", 0.7337, 0.1602, 0.4678], ["Ga", 0.4167, 0.4452, 0.7872], ["Ga", 0.0498, 0.7992, 0.7121], ["O", 0.1689, 0.6566, 0.8096], ["Ga", 0.4652, 0.0074, 0.5101], ["Al", 0.6251, 0.6045, 0.9366], ["Al", 0.9531, 0.0684, 0.5631], ["Ga", 0.3156, 0.2462, 0.5206], ["Al", 0.0936, 0.668, 0.8547], ["Ga", 0.8186, 0.4287, 0.928], ["Al", 0.5408, 0.9957, 0.6292], ["O", 0.3535, 0.733, 0.6718], ["O", 0.3623, 0.8692, 0.4359], ["O", 0.1212, 0.3087, 0.8713], ["Ga", 0.3284, 0.7154, 0.8033], ["Ga", 0.1099, 0.5851, 0.7644], ["Ga", 0.4682, 0.2754, 0.5921], ["O", 0.4445, 0.5074, 0.7031], ["O", 0.2839, 0.357, 0.8088], ["Ga", 0.137, 0.4242, 0.6781], ["Ga", 0.7433, 0.8405, 0.8245], ["O", 0.6804, 0.4696, 0.9647], ["O", 0.0299, 0.9529, 0.5926], ["Al", 0.5209, 0.1672, 0.7538], ["O", 0.4565, 0.8538, 0.5303], ["O", 0.7462, 0.798, 0.5377], ["O", 0.9702, 0.465, 0.6799], ["O", 0.6315, 0.2775, 0.6043], ["O", 0.071, 0.3329, 0.6319], ["O", 0.5745, 0.7237, 0.902], ["O", 0.1826, 0.7019, 0.4541], ["Ga", 0.6255, 0.0011, 0.7037], ["O", 0.2963, 0.9097, 0.6048], ["Al", 0.5963, 0.5366, 0.6895], ["O", 0.9193, 0.1979, 0.8595], ["Al", 0.1606, 0.328, 0.7764], ["O", 0.5162, 0.3172, 0.7736], ["Al", 0.4356, 0.3629, 0.6797], ["O", 0.8469, 0.8442, 0.8707], ["O", 0.9587, 0.4295, 0.8987], ["O", 0.2086, 0.8415, 0.5304], ["O", 0.213, 0.5619, 0.6683], ["O", 0.1359, 0.1197, 0.4376], ["O", 0.6482, 0.0882, 0.8782], ["O", 0.4932, 0.0565, 0.4605], ["O", 0.5079, 0.0109, 0.7404], ["Ga", 0.8425, 0.587, 0.8094], ["O", 0.9474, 0.6321, 0.8485], ["O", 0.1144, 0.8319, 0.6623], ["Ga", 0.4894, 0.7636, 0.6413], ["O", 0.061, 0.2587, 0.946], ["O", 0.4018, 0.9484, 0.8809], ["Ga", 0.7219, 0.3897, 0.577], ["Ga", 0.1279, 0.4244, 0.9138], ["O", 0.2785, 0.2909, 0.4712], ["Ga", 0.779, 0.1238, 0.8458], ["O", 0.3255, 0.384, 0.8982], ["O", 0.6097, 0.3814, 0.6845], ["O", 0.0358, 0.7309, 0.9515], ["O", 0.4702, 0.2842, 0.5361], ["O", 0.6416, 0.6357, 0.4419], ["Ga", 0.7821, 0.7558, 0.7312], ["O", 0.924, 0.1501, 0.7498], ["O", 0.5908, 0.4891, 0.5635], ["O", 0.1556, 0.5707, 0.8885], ["O", 0.5617, 0.8673, 0.6016], ["O", 0.7316, 0.2313, 0.8058], ["Ga", 0.6151, 0.3399, 0.8204], ["O", 0.1777, 0.5172, 0.9598], ["O", 0.8089, 0.825, 0.4584], ["Ga", 0.1139, 0.8075, 0.4869], ["Ga", 0.8757, 0.5337, 0.7175], ["O", 0.7843, 0.5986, 0.9232], ["Al", 0.4772, 0.368, 0.9057], ["O", 0.1851, 0.194, 0.7504], ["O", 0.8084, 0.38, 0.7351], ["O", 0.8347, 0.4236, 0.8231], ["O", 0.6117, 0.0323, 0.5357], ["O", 0.5468, 0.4929, 0.8178], ["O", 0.1064, 0.7989, 0.8808], ["O", 0.2717, 0.328, 0.677], ["Ga", 0.6699, 0.1728, 0.927], ["Ga", 0.6145, 0.8651, 0.5503], ["O", 0.3321, 0.0817, 0.5305], ["O", 0.7169, 0.6515, 0.8427], ["O", 0.0469, 0.1861, 0.5597], ["O", 0.8468, 0.4387, 0.6025], ["O", 0.6639, 0.1629, 0.7257], ["O", 0.6791, 0.068, 0.9672], ["Ga", 0.488, 0.11, 0.8586], ["O", 0.1664, 0.6989, 0.7302], ["Ga", 0.0793, 0.8166, 0.567], ["Ga", 0.7413, 0.1322, 0.5228], ["Ga", 0.2737, 0.1825, 0.7015], ["O", 0.8162, 0.1314, 0.5791], ["O", 0.8164, 0.7467, 0.7839], ["Ga", 0.1484, 0.9737, 0.6376], ["O", 0.2518, 0.0298, 0.9464], ["O", 0.7554, 0.9174, 0.7242], ["O", 0.4875, 0.0919, 0.8045], ["O", 0.5234, 0.2834, 0.8622], ["Ga", 0.4246, 0.7907, 0.896], ["O", 0.824, 0.2619, 0.6616], ["O", 0.5879, 0.6759, 0.9807], ["Ga", 0.07, 0.0853, 0.7348], ["O", 0.666, 0.0591, 0.6508], ["O", 0.5213, 0.9034, 0.6716], ["Ga", 0.8316, 0.6895, 0.8835], ["O", 0.4089, 0.6867, 0.8497], ["O", 0.4425, 0.4071, 0.6254], ["O", 0.3291, 0.1542, 0.8696], ["O", 0.3191, 0.7426, 0.9338], ["O", 0.432, 0.2163, 0.7078], ["Al", 0.8536, 0.8589, 0.5073], ["O", 0.5256, 0.256, 0.9431], ["O", 0.2754, 0.284, 0.5724], ["O", 0.4262, 0.8905, 0.9828], ["O", 0.5935, 0.8595, 0.8103], ["O", 0.0054, 0.9348, 0.7412], ["O", 0.8727, 0.0125, 0.521], ["Ga", 0.8664, 0.3058, 0.7802], ["O", 0.9868, 0.7812, 0.523], ["Al", 0.9216, 0.3726, 0.6404], ["O", 0.7161, 0.6057, 0.7153], ["Ga", 0.3158, 0.0602, 0.5845], ["Al", 0.2744, 0.2966, 0.8598], ["O", 0.8095, 0.9955, 0.8109], ["O", 0.3552, 0.587, 0.7669], ["O", 0.7563, 0.2928, 0.9091], ["Al", 0.9653, 0.3494, 0.8521], ["O", 0.8826, 0.3899, 0.9827], ["O", 0.2013, 0.1166, 0.6182], ["Ga", 0.3179, 0.6166, 0.711], ["Ga", 0.3319, 0.7908, 0.5641], ["Al", 0.7235, 0.2894, 0.7031], ["O", 0.5747, 0.6164, 0.6443], ["O", 0.1211, 0.0373, 0.8785], ["Ga", 0.0217, 0.1512, 0.9027], ["Al", 0.1393, 0.2446, 0.5949], ["O", 0.1744, 0.7075, 0.5912], ["O", 0.3545, 0.8568, 0.7832], ["O", 0.0232, 0.3271, 0.8001], ["Ga", 0.5575, 0.6125, 0.8578], ["O", 0.9495, 0.5577, 0.7661], ["Ga", 0.7411, 0.1742, 0.6239], ["Al", 0.2701, 0.0268, 0.8944], ["O", 0.4175, 0.6745, 0.5925], ["O", 0.0288, 0.9244, 0.4634], ["Al", 0.483, 0.9388, 0.7872]]}, "structure_after_r2scan": {"lattice_angstrom": [[11.361, 0.0, 0.0], [0.0, 11.361, 0.0], [0.0, 0.0, 33.592]], "sites_fractional": [["Ge", 0.0369, 0.0046, 0.4212], ["Ge", 0.2252, 0.2377, 0.4259], ["Ge", 0.9791, 0.4784, 0.4437], ["Ge", 0.2671, 0.7611, 0.4165], ["Ge", 0.4623, 0.9802, 0.4188], ["Ge", 0.7771, 0.2482, 0.4284], ["Ge", 0.5448, 0.5202, 0.4267], ["Ge", 0.7435, 0.7381, 0.4214], ["Ge", 0.1115, 0.3867, 0.3847], ["Ge", 0.3681, 0.1337, 0.3788], ["Ge", 0.1315, 0.8712, 0.3743], ["Ge", 0.3868, 0.6142, 0.3829], ["Ge", 0.639, 0.3686, 0.3841], ["Ge", 0.8836, 0.1167, 0.3829], ["Ge", 0.6215, 0.8743, 0.3807], ["Ge", 0.8878, 0.6113, 0.3837], ["Ge", 0.0024, 0.2503, 0.3405], ["Ge", 0.2519, 0.0046, 0.3364], ["Ge", 0.9953, 0.7448, 0.3385], ["Ge", 0.2495, 0.4962, 0.3409], ["Ge", 0.504, 0.2547, 0.3399], ["Ge", 0.7504, 0.0, 0.3399], ["Ge", 0.4995, 0.7475, 0.339], ["Ge", 0.7541, 0.5002, 0.34], ["Ge", 0.125, 0.125, 0.2959], ["Ge", 0.375, 0.375, 0.2959], ["Ge", 0.125, 0.625, 0.2959], ["Ge", 0.375, 0.875, 0.2959], ["Ge", 0.625, 0.125, 0.2959], ["Ge", 0.875, 0.375, 0.2959], ["Ge", 0.625, 0.625, 0.2959], ["Ge", 0.875, 0.875, 0.2959], ["Ge", 0.0, 0.0, 0.2536], ["Ge", 0.25, 0.25, 0.2536], ["Ge", 0.0, 0.5, 0.2536], ["Ge", 0.25, 0.75, 0.2536], ["Ge", 0.5, 0.0, 0.2536], ["Ge", 0.75, 0.25, 0.2536], ["Ge", 0.5, 0.5, 0.2536], ["Ge", 0.75, 0.75, 0.2536], ["Ge", 0.125, 0.375, 0.2114], ["Ge", 0.375, 0.125, 0.2114], ["Ge", 0.125, 0.875, 0.2114], ["Ge", 0.375, 0.625, 0.2114], ["Ge", 0.625, 0.375, 0.2114], ["Ge", 0.875, 0.125, 0.2114], ["Ge", 0.625, 0.875, 0.2114], ["Ge", 0.875, 0.625, 0.2114], ["Ge", 0.0, 0.25, 0.1691], ["Ge", 0.25, 0.0, 0.1691], ["Ge", 0.0, 0.75, 0.1691], ["Ge", 0.25, 0.5, 0.1691], ["Ge", 0.5, 0.25, 0.1691], ["Ge", 0.75, 0.0, 0.1691], ["Ge", 0.5, 0.75, 0.1691], ["Ge", 0.75, 0.5, 0.1691], ["Ge", 0.125, 0.125, 0.1268], ["Ge", 0.375, 0.375, 0.1268], ["Ge", 0.125, 0.625, 0.1268], ["Ge", 0.375, 0.875, 0.1268], ["Ge", 0.625, 0.125, 0.1268], ["Ge", 0.875, 0.375, 0.1268], ["Ge", 0.625, 0.625, 0.1268], ["Ge", 0.875, 0.875, 0.1268], ["Ge", 0.0044, 0.0041, 0.0823], ["Ge", 0.2485, 0.2473, 0.0833], ["Ge", 0.9978, 0.5043, 0.0827], ["Ge", 0.2412, 0.7537, 0.084], ["Ge", 0.4984, 0.0079, 0.0844], ["Ge", 0.7503, 0.245, 0.0854], ["Ge", 0.4935, 0.5039, 0.0846], ["Ge", 0.7502, 0.7499, 0.0858], ["Ge", 0.119, 0.3692, 0.0415], ["Ge", 0.373, 0.126, 0.0383], ["Ge", 0.128, 0.8809, 0.0371], ["Ge", 0.364, 0.6294, 0.0423], ["Ge", 0.6148, 0.3647, 0.0466], ["Ge", 0.8749, 0.1279, 0.0401], ["Ge", 0.6276, 0.8796, 0.0469], ["Ge", 0.8709, 0.6343, 0.0397], ["Ge", 0.9752, 0.2732, 0.9957], ["Ge", 0.2884, 0.975, 0.9939], ["Ge", 0.9693, 0.786, 0.997], ["Ge", 0.2575, 0.4809, 0.0018], ["Ge", 0.4748, 0.2791, 0.9967], ["Ge", 0.7567, 0.989, 0.0021], ["Ge", 0.4909, 0.7679, 0.0081], ["Ge", 0.7503, 0.4791, 0.0091], ["O", 0.872, 0.362, 0.4449], ["Ga", 0.1942, 0.7196, 0.6452], ["O", 0.1136, 0.093, 0.6878], ["O", 0.5321, 0.4987, 0.9032], ["Ga", 0.9557, 0.9231, 0.8825], ["O", 0.9023, 0.7214, 0.7031], ["Al", 0.4848, 0.5386, 0.6022], ["O", 0.8612, 0.8898, 0.9794], ["O", 0.7041, 0.3134, 0.5265], ["Ga", 0.1656, 0.6791, 0.9335], ["O", 0.4997, 0.4566, 0.4717], ["O", 0.8573, 0.0456, 0.8979], ["Ga", 0.829, 0.0058, 0.7612], ["Ga", 0.5613, 0.3886, 0.5145], ["O", 0.1415, 0.4495, 0.7391], ["O", 0.4463, 0.1075, 0.6087], ["O", 0.3761, 0.3947, 0.9821], ["O", 0.7269, 0.1596, 0.4666], ["Ga", 0.399, 0.4481, 0.7847], ["Ga", 0.0331, 0.8107, 0.7139], ["O", 0.1487, 0.6535, 0.809], ["Ga", 0.463, 0.0138, 0.5106], ["Al", 0.6085, 0.6004, 0.9364], ["Al", 0.9438, 0.0742, 0.5624], ["Ga", 0.3045, 0.2386, 0.5218], ["Al", 0.0692, 0.6787, 0.8528], ["Ga", 0.8066, 0.4239, 0.9287], ["Al", 0.537, 0.9895, 0.6267], ["O", 0.3394, 0.7346, 0.6715], ["O", 0.3597, 0.8738, 0.4368], ["O", 0.1087, 0.3275, 0.8677], ["Ga", 0.3055, 0.7164, 0.8027], ["Ga", 0.0882, 0.5908, 0.7625], ["Ga", 0.4544, 0.2701, 0.5916], ["O", 0.4275, 0.5062, 0.7029], ["O", 0.2679, 0.3626, 0.8075], ["Ga", 0.1195, 0.432, 0.6771], ["Ga", 0.7147, 0.8397, 0.8236], ["O", 0.6669, 0.466, 0.965], ["O", 0.0128, 0.9581, 0.594], ["Al", 0.4955, 0.1651, 0.7527], ["O", 0.4624, 0.8541, 0.5257], ["O", 0.7491, 0.8052, 0.5348], ["O", 0.9519, 0.4624, 0.6798], ["O", 0.6181, 0.2752, 0.6038], ["O", 0.0577, 0.3284, 0.6321], ["O", 0.5519, 0.7199, 0.9019], ["O", 0.1841, 0.7064, 0.4566], ["Ga", 0.6057, 0.0008, 0.7031], ["O", 0.3171, 0.89, 0.603], ["Al", 0.5789, 0.5354, 0.6884], ["O", 0.9061, 0.2166, 0.8546], ["Al", 0.1422, 0.3371, 0.776], ["O", 0.4933, 0.3148, 0.7726], ["Al", 0.4183, 0.3621, 0.6791], ["O", 0.8119, 0.8354, 0.87], ["O", 0.9485, 0.4324, 0.9002], ["O", 0.2032, 0.8295, 0.5347], ["O", 0.1943, 0.5703, 0.6694], ["O", 0.1336, 0.1175, 0.437], ["O", 0.6171, 0.0926, 0.8793], ["O", 0.4866, 0.0645, 0.4612], ["O", 0.4862, 0.0084, 0.7397], ["Ga", 0.8192, 0.5883, 0.8072], ["O", 0.9268, 0.6282, 0.8469], ["O", 0.1087, 0.8534, 0.6667], ["Ga", 0.4702, 0.7643, 0.6382], ["O", 0.0257, 0.2353, 0.948], ["O", 0.3753, 0.953, 0.8814], ["Ga", 0.7082, 0.3873, 0.5762], ["Ga", 0.1268, 0.4395, 0.9091], ["O", 0.265, 0.2891, 0.4734], ["Ga", 0.7668, 0.1201, 0.8521], ["O", 0.3013, 0.3876, 0.8995], ["O", 0.5921, 0.3796, 0.6847], ["O", 0.0251, 0.7348, 0.952], ["O", 0.4606, 0.2773, 0.5351], ["O", 0.642, 0.6341, 0.4424], ["Ga", 0.7674, 0.7573, 0.7294], ["O", 0.8935, 0.1558, 0.7536], ["O", 0.5761, 0.485, 0.5628], ["O", 0.1383, 0.5909, 0.8882], ["O", 0.5634, 0.8602, 0.5997], ["O", 0.7075, 0.2301, 0.8104], ["Ga", 0.5826, 0.33, 0.8211], ["O", 0.1715, 0.5206, 0.9588], ["O", 0.8107, 0.8278, 0.4558], ["Ga", 0.112, 0.81, 0.4889], ["Ga", 0.8539, 0.5265, 0.7173], ["O", 0.7657, 0.593, 0.9221], ["Al", 0.4537, 0.3669, 0.9077], ["O", 0.1627, 0.1997, 0.7512], ["O", 0.7865, 0.3784, 0.7367], ["O", 0.818, 0.4289, 0.8235], ["O", 0.6078, 0.0369, 0.5369], ["O", 0.5223, 0.4872, 0.8187], ["O", 0.0683, 0.8183, 0.8717], ["O", 0.2532, 0.3354, 0.6765], ["Ga", 0.6496, 0.1674, 0.9281], ["Ga", 0.6174, 0.8681, 0.5485], ["O", 0.3246, 0.0745, 0.5324], ["O", 0.6918, 0.6455, 0.8415], ["O", 0.0461, 0.1842, 0.5603], ["O", 0.8322, 0.4336, 0.6026], ["O", 0.6401, 0.1622, 0.7253], ["O", 0.6659, 0.0711, 0.9707], ["Ga", 0.4577, 0.1039, 0.8591], ["O", 0.1487, 0.7078, 0.7309], ["Ga", 0.066, 0.8143, 0.5696], ["Ga", 0.7341, 0.1381, 0.5216], ["Ga", 0.2446, 0.1921, 0.7013], ["O", 0.8108, 0.1402, 0.5794], ["O", 0.7881, 0.7461, 0.783], ["Ga", 0.1032, 0.9944, 0.6412], ["O", 0.2479, 0.0397, 0.9498], ["O", 0.734, 0.9192, 0.7256], ["O", 0.4596, 0.0933, 0.8041], ["O", 0.4847, 0.283, 0.8627], ["Ga", 0.4059, 0.7943, 0.8942], ["O", 0.8087, 0.2604, 0.6629], ["O", 0.5788, 0.6748, 0.9805], ["Ga", 0.0388, 0.0995, 0.7372], ["O", 0.6585, 0.0552, 0.6502], ["O", 0.5101, 0.9012, 0.6693], ["Ga", 0.8078, 0.6801, 0.8812], ["O", 0.3871, 0.6872, 0.8493], ["O", 0.4292, 0.4031, 0.625], ["O", 0.2969, 0.1541, 0.8697], ["O", 0.2979, 0.7595, 0.9329], ["O", 0.4059, 0.2151, 0.7074], ["Al", 0.856, 0.8679, 0.5042], ["O", 0.5099, 0.2561, 0.9441], ["O", 0.2714, 0.2813, 0.5741], ["O", 0.4174, 0.8895, 0.9851], ["O", 0.5646, 0.8616, 0.8113], ["O", 0.9841, 0.945, 0.7435], ["O", 0.866, 0.0211, 0.5201], ["Ga", 0.8409, 0.3051, 0.7838], ["O", 0.9824, 0.7884, 0.5236], ["Al", 0.9078, 0.368, 0.6402], ["O", 0.7009, 0.6052, 0.7133], ["Ga", 0.3102, 0.0427, 0.5866], ["Al", 0.2609, 0.3007, 0.8581], ["O", 0.7885, 0.9939, 0.8131], ["O", 0.341, 0.5927, 0.7657], ["O", 0.7526, 0.2796, 0.9134], ["Al", 0.9539, 0.3655, 0.8504], ["O", 0.8713, 0.3932, 0.9842], ["O", 0.197, 0.1079, 0.6187], ["Ga", 0.3023, 0.6183, 0.7103], ["Ga", 0.3448, 0.7919, 0.5589], ["Al", 0.7051, 0.2877, 0.7037], ["O", 0.5549, 0.6143, 0.6434], ["O", 0.0856, 0.042, 0.8889], ["Ga", 0.9782, 0.1613, 0.9015], ["Al", 0.1354, 0.2423, 0.5961], ["O", 0.1188, 0.6984, 0.5997], ["O", 0.3272, 0.8607, 0.7845], ["O", 0.0044, 0.3409, 0.7978], ["Ga", 0.5339, 0.6085, 0.8577], ["O", 0.928, 0.5648, 0.7641], ["Ga", 0.7286, 0.1744, 0.6237], ["Al", 0.2414, 0.0317, 0.8978], ["O", 0.4032, 0.6681, 0.5896], ["O", 0.0248, 0.9282, 0.4663], ["Al", 0.4569, 0.9408, 0.7868]]}, "definitions": "The barrier for holes is the channel's valence edge less the insulator's, and that for electrons is the insulator's conduction edge less the channel's. By our own rule, the glass's valence edge passes over one filled level for every 20 anions, which in oxides usually puts it 0.2 to 0.7 eV under the highest, and with nitrogen can put it further. Its conduction edge passes over up to as many empty levels that are spread over fewer than ten atoms.", "run_times": ["r²SCAN and HSE06 on the channel's crystal in our DFT code (8 atoms): 44 s on 16 vCPUs (Intel Xeon).", "melt, quench and vibrations of the glass with PET-MAD, 6 runs (125 atoms): 1,262 to 3,240 s each on 4 vCPUs (AMD EPYC, Intel Xeon).", "r²SCAN relaxation of the glass in our DFT code, 6 runs (125 atoms): 113 to 561 s each on 16 vCPUs (AMD EPYC, Intel Xeon).", "levels of the glass in our DFT code, once with HSE06 and twice with dielectric-dependent PBE0, 6 runs (125 atoms): 274 to 1,217 s each on 16 vCPUs (AMD EPYC, Intel Xeon).", "melt and quench of the insulator on the channel with PET-MAD, 10 runs (254 atoms): 747 to 1,841 s each on 16 vCPUs (AMD EPYC, Intel Xeon).", "r²SCAN relaxation of the stack in our DFT code, 10 runs (254 atoms): 224 to 431 s each on 16 vCPUs (AMD EPYC, Intel Xeon)."]}